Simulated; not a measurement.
{"formula": "AgRhO3", "space_group": "R-3", "property": "band gap", "method": {"name": "HSE06, without phonons or spin–orbit coupling", "program": "dft", "known_error": "In our one test on a magnet of a 4d or 5d metal HSE06's gap was about 2 eV wider than the measured one, and in 44 magnetic insulators of 3d metals it missed by 0.7 eV on average."}, "notes": ["Whether the gap is direct is judged in the zone of the magnetic cell, which is twice as large as the crystal's primitive cell and folds its bands.", "An atomic sphere holds only a third to three quarters of a 4d or 5d ion's spin.", "The remaining notes are on the crystal's structure and ground state.", "Without a U, r²SCAN can turn an insulating oxide or halide with moments into a metal.", "r²SCAN can give a metal moments that are too large, or that the real one lacks, and can choose the wrong order."], "caution": "Some of these results are doubtful; see the notes after them.", "values": {"band_gap_eV": 0.26, "gap_type": "indirect", "least_direct_gap_eV": 0.33, "sizes_of_the_largest_moments_within_atomic_spheres_μB": {"Rh": 0.56, "O": 0.32, "Ag": 0.14}}, "structure": {"cell": {"a": 5.239, "c": 15.408}, "sites": [["Ag", "6c", 0, 0, 0.134], ["Rh", "6c", 0, 0, 0.337], ["O", "18f", 0.0089, 0.3843, 0.9294]], "relaxed_in": "r²SCAN", "starting_structure": "a calculated one from the Open Quantum Materials Database"}, "ground_state": {"method": "r²SCAN", "program": "dft", "energy_above_hull_meV_per_atom": 79, "band_gap_eV": 0.0, "magnetic_order": "antiferromagnetic"}, "notes_on_the_results": {"notes": ["HSE06 can hold up moments and open a false gap in a compound of a 4d or 5d metal that is really a metal, as many ruthenates and molybdates are.", "The remaining notes are on the crystal's structure and ground state.", "In its magnetic order, a distortion strains the crystal by up to 2.2% and shifts atoms by up to 0.05 Å, which is averaged out in the structure that is given.", "The ground state leaves out spin–orbit coupling, which is strong on Rh, and can change or remove the moments, and with them the order and any gap."]}, "run_times": {"this_property": ["HSE06 single point with band energies, 5 runs (20 atoms, 75 k-points, spin-polarised): from 3.4 min (bands at 18 k-points) to 5.8 min (bands at 15 k-points) on 16 vCPUs (Intel Xeon), summing to 23 min.", "PBEsol+U single point, 6 runs (20 atoms, 18 k-points, spin-polarised): 16 to 25 s each on 4 vCPUs (Intel Xeon), summing to 2.0 min.", "PBEsol+U search for the lowest filling of the orbitals (20 atoms, 18 k-points, spin-polarised, light settings): 58 s on 4 vCPUs (Intel Xeon).", "Together these used 6.3 vCPU-hours."]}}